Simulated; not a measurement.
{"formula": "RhPd5", "space_group": "P4/mmm", "property": "optical response and colour of a metal", "method": {"name": "r²SCAN", "program": "dft", "known_error": "In our tests on 21 metals, its reflectance near 633 nm missed the measured one by 4 percentage points in the median, but by 19 to 28 in copper, TiN and AuAl₂, and in an earlier test by 38 in VN."}, "notes": ["The spectrum is that of independent particles, without local fields or spin–orbit coupling. The free electrons' damping isn't calculated, but taken as 0.1 eV. The transitions between bands are smeared by 0.1 eV, and their lifetimes, which would smooth peaks and dips, are left out.", "A reflectance is a flat surface's at normal incidence, and the colour is that of its mirror reflection in daylight. They and ε are means over polarisations. The film is free-standing and has that mean ε, and the sunlight is AM1.5G. The sphere is far smaller than the wavelength, and a value for a range is a mean over photon energy.", "These are the figures of the magnetic order that is given, and can change much with that order. The plasma energy and colour can be far off if the moments are false.", "The lowest plasmon is taken as the first energy at which ε₁ rises through zero with an ε₂ under 2, or under 5 if that zero is sharp. The strongest peak of energy loss can lie far higher.", "The remaining notes are on the crystal's structure and ground state.", "r²SCAN can give a metal moments that are too large, or that the real one lacks, and can choose the wrong order."], "caution": "The crystal's structure or ground state is in some doubt; see the notes after the results.", "structure": {"cell": {"a": 2.745, "c": 11.82}, "sites": [["Rh", "1a", 0, 0, 0], ["Pd", "1d", 0.5, 0.5, 0.5], ["Pd", "2g", 0, 0, 0.3323], ["Pd", "2h", 0.5, 0.5, 0.1628]], "relaxed_in": "r²SCAN", "starting_structure": "a calculated one from the Alexandria database"}, "values": {"unscreened_plasma_energy_of_free_electrons_eV": 6.41, "least_unscreened_plasma_energy_over_polarisations_eV": 6.03, "polarisation_of_plasmon_and_onset": "none, as they are those of the mean ε", "lowest_plasmon_eV": 7.92, "interband_onset_eV": null, "reflectance_percent": {"450 nm": 69, "550 nm": 71, "633 nm": 73, "650 nm": 74}, "permittivity_at_633_nm": {"ε1": -18, "ε2": 21}, "interband_ε2": {"0.5 eV": 105, "0.75 eV": 67, "1 eV": 45, "1.25 eV": 36, "1.5 eV": 30, "2 eV": 20, "3 eV": 10, "5 eV": 4.9}, "plasmonic_quality_−ε1/ε2_at_633_nm": 0.85, "colour_CIELAB": {"L*": 88, "a*": 1, "b*": 2, "C*": 2}, "sunlight_absorbed_by_an_opaque_piece_percent": 24, "daylight_through_a_10_nm_film_percent": 19, "width_of_hyperbolic_range_eV": 0.0, "absorption_of_a_small_sphere_in_water_um2_per_um3": {"400 to 700 nm": 13, "700 to 1350 nm": 2.7}, "mean_interband_ε2_from_800_to_2500_nm": 52}, "ground_state": {"method": "r²SCAN", "program": "dft", "energy_above_hull_meV_per_atom": 23, "magnetic_order": "ferromagnetic"}, "notes_on_the_results": {"notes": ["The free electrons' plasma energy is 6.41 eV (6.6 across c and 6.0 along c). With the transitions between bands, the lowest plasmon lies at 7.92 eV, where the mean ε₁ rises through zero and ε₂, with the free electrons' part, is 1.5.", "The mean ε₂ of the transitions between bands is already over 1 at 0.3 eV, the lowest energy that is looked at, so no onset is given. A clear window, in which it stays under 1 just above the plasmon, is looked for only where the plasmon lies under 5 eV.", "The absorption of a small sphere of it in water has no strong, clear peak between 0.5 and 5 eV, but rises to 107 μm² per μm³ by 5 eV. The sphere's plasmon needs ε₁ near −3.5 and a small ε₂.", "The remaining notes are on the crystal's structure and ground state.", "The ground state leaves out spin–orbit coupling, which is strong on Rh, and can change or remove the moments, and with them the order and any gap."]}, "run_times": {"this_property": ["r²SCAN single point with independent-particle optics (6 atoms, 1,296 k-points, 324-point k-mesh for the optics, 117 bands, k·p interpolation between the k-points, spin-polarised): 2.6 min on 4 vCPUs (AMD EPYC)."]}}